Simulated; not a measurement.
{"title": "A matched pair for the selective deposition of Mo: MoO₂Cl₂, with SiMe₃(NMe₂) as the inhibitor, on Mo(110) and on fluorinated HfO₂", "precursor": "MoO₂Cl₂ [dichlorodioxomolybdenum]", "inhibitor": "SiMe₃(NMe₂) [(dimethylamino)trimethylsilane]", "co-reactant": "H₂ [hydrogen]", "series": ["Selective deposition: MoO₂Cl₂ [dichlorodioxomolybdenum], after SiMe₃(NMe₂) [(dimethylamino)trimethylsilane], on two surfaces. The first is bare Mo(110), and the second is each member in turn"], "method": "Plane-wave PAW DFT, on periodic slabs. Learned potentials quenched any glass and proposed the poses and paths, and r²SCAN+rVV10 refined the lowest, so it gives the structures, bond lengths and charges. The other functionals' energies are single points on those structures, with hybrids only where the slab has a gap. A lower pose or path may exist, and only a few sorts of first reaction were searched. On a layer those were up to three sorts at what is left of the surface, and one attack on the inhibitor.", "known_errors": "Such calculations failed our test of whether they predict a measured selectivity. A kinetic rule, which we fixed beforehand, turned their energies into a call of growth on one surface, on the other, or with no selectivity. It was right for 22 of 50 published cases (44%), where always saying “no selectivity” is right for 25. Of the 25 selective cases it got 6 and had 3 backwards, and it called 9 of the other 25 selective. Where all the functionals agreed it was right for 19 of 38. On 24 further cases it got 11, as does that same guess. This tests the slabs, the energies and that rule together, and says nothing of any one energy's accuracy. The simpler comparisons of rates that are given here weren't tested themselves, and neither they nor the methods' agreement should be read as a forecast of whether or where a film grows. Each surface is one small, ideal patch, which is taken to stay as it is. A rate is that of the most reactive site that was found, however scarce, so a face with few such sites can seem as reactive as one with many. Steps, grain boundaries, dirt, later reactions, the precursor's decomposition in the gas and the growth of nuclei are left out, so a ratio of first steps' rates isn't a film's selectivity. This method's transition states missed our check against measurements: r²SCAN+rVV10 put 18 of 19, mostly of small molecules on silicon and metals, lower against the gas than experiments do, and was off by 0.38 eV on average (76% of their mean size, or 3.7 decades in a rate at 250 °C), and rev-vdW-DF2 by 0.30 eV (59%). A second check judged r²SCAN+rVV10's mean errors by pass marks that we fixed beforehand. Its measurements are mostly of small molecules, and its desorptions mostly of weakly bound ones, near 200 K. The 55 free-energy barriers to desorption from metals were 22% off, mostly too high, which passes, but is no better than guessing one value for all (rev-vdW-DF2 was 30% off, mostly too low, and misses). Without Au and Ag r²SCAN+rVV10's error is 32%, which would miss. The 31 on bare oxides and graphite were 18% off, which passes (rev-vdW-DF2 was 29% off, and misses). The 20 prefactors of desorption were 1.5 decades off, mostly too high, which only just passes, but is no better than guessing one value for all. The 16 free-energy barriers to a first reaction on metals were 26% off, mostly too low, which misses (rev-vdW-DF2 was 26% off, mostly too low, and misses). The 14 free-energy barriers to a layer's decomposition on metals were 51% off, mostly too high, which misses, and is no better than guessing one value for all (rev-vdW-DF2 was 50% off, and misses). The worst was four times too high, in a perfect layer that left its fragments no free site, and 3 more layers gave no value. The 10 chances that a precursor reacts at a collision were 4.2 decades off, too high in 8, which misses, and is no better than guessing one value for all (rev-vdW-DF2 was 4.0 decades off, too high in 8, and misses). About half of those references are our estimates from the dose that saturates a face, whereas the calculation is for its best site. The 12 chances that H₂ or CH₄ reacts at a collision with a metal were 1.6 decades off, too high in 12, which passes (rev-vdW-DF2 was 1.0 decades off, too high in 10, and passes). The 43 full layers' densities were 27% off, which misses. On metals the outcome was right for 42 of 43 molecules that react on heating, and 18 of 27 that leave whole, which misses. Another 5 of its slowest cases hadn't ended. No rate was checked for a precursor of Mo, Ru or Hf, on a native oxide, or for any precursor on a layer. The fluorinated HfO₂ slab isn't in its lowest form. The values here count from the slab as it was prepared, unless they say otherwise.", "definitions": "Energies are electronic ones, in eV, with no zero-point term. A binding energy, a top and a reaction energy count from the surface and the molecule apart, and are negative where they lie lower. A reaction's top is its highest saddle, or what stands in for one, and its products may lie higher still. Its barrier is that top above the whole molecule's bound state, as it's given. No barrier was searched between that state and the gas or a path's start, so the desorption barrier is taken as the binding's size. A reaction's values are those of the site where its path was followed, and its product may lie lower at another. A table of the fastest reaction's rates takes each method's own fastest at each temperature. But on a layer each reaction's way in from the gas was followed too, and gives the top where it's the harder step. A layer's loss counts from the intact layer, with any co-reactant apart. It's that of one of the better-held molecules, so a weaker one may go sooner, and the last ones later. A method that has no value for it is given r²SCAN+rVV10's in the fates. Those and the uptakes are a freshly dosed layer's, before any co-reactant. A star marks what is bound to the surface, and ·H a molecule or ligand that has taken up a hydrogen.", "rates": {"about": "Rates are by transition-state theory, from each named method's energies on r²SCAN+rVV10's structures, with a value for each temperature. The spread is the range of the methods' logarithms. rev-vdW-DF2 and optB88-vdW are close kin, so their agreement shows little. Gases are ideal, with their translation, rigid rotation, symmetry number and spin. Calculated vibrations are r²SCAN+rVV10's harmonic ones, of the whole molecule and of the surface's light atoms that it engages. A small imaginary one counts as real, and any under 50 cm⁻¹ is raised to that. Vibrations from the clean face are r²SCAN+rVV10's harmonic ones for the same sort of state without the inhibitor, so they leave out any entropy that crowding takes. Estimated vibrations come from a rule of ours, which turns a gas's rigid motions into soft vibrations and is fitted to calculated ones, so their prefactors are only typical ones. On 919 calculated states, most of them outside that fit, it misses the free energy's thermal part by 12% on average (about 13-fold in a rate at 280 °C), and by far more with bulky ligands, so it's shifted to match a like calculated state where there is one. Every site is taken to cover 0.2 nm², to match the calculated one, to ignore its neighbours and to trap each molecule that strikes it while it's empty. Desorption follows from that by detailed balance. “At once” marks a constant over kT/h, about 10¹³ s⁻¹, where this theory fails and no spread is given. A reaction's rate is how fast an unreacted site is converted for good, if that were its only reaction. A product can fall back until its by-product leaves, or until a further step uses it up, which is assumed to take a second. Only the time that a site spends unreacted is counted, so a rate can exceed that step's. A reaction with no barrier, whose product lies below the bound molecule, is taken straight from the gas, with no wait as that molecule, so its rate is an upper limit. A layer's group that leaves as a molecule counts as lost only once it's in the gas. An H atom that splits off an arriving molecule on a metal is assumed not to return. The rate includes the wait for a molecule, so it can't exceed the collisions, and methods that all reach that limit may still differ on the barrier. Tunnelling, other conformers and a weakly bound molecule's free gliding are left out, so the spread isn't the whole error. These are single steps on an ideal face, and not rates of growth.", "celsius": [250, 400, 550], "pressures_Pa": {"precursor": 10, "inhibitor": 100, "co-reactant": 100}}, "surfaces": {"Mo(110)": {"is": "bare Mo(110)", "work_function_eV": {"r²SCAN+rVV10": 4.74}}, "fluorinated HfO₂": {"is": "amorphous HfO₂ with 6.7 F per nm²", "note": "This is one patch of 1.2 nm² of one glass, whose sites differ from each other and from other patches'.", "slab's_band_edges_from_the_vacuum_eV": {"r²SCAN+rVV10": {"highest_filled": -7.09, "lowest_empty": -2.74}, "HSE06-D3(BJ)": {"highest_filled": -7.78, "lowest_empty": -2.34}}}}, "precursor_on_the_clean_surfaces": {"Mo(110)": {"cell": "1.12 nm², 64 atoms before the gas, 3×3 k-points and 540 eV", "doubts": ["Some of these results are doubtful; see the notes after them."], "whole_molecule": {"held_by": "4 bonds between its Mo and the face's Mo, 4 bonds between its O and the face's Mo and 5 bonds between its Cl and the face's Mo", "shortest_distances_Å": {"its Mo to the face's Mo": 2.39, "its O to the face's Mo": 1.91, "its Cl to the face's Mo": 2.51}, "its_most_stretched_bond": "Mo–Cl, by 27%", "bader_charge_of_the_bound_molecule_e": -2.42, "binding_energy_eV": {"r²SCAN+rVV10": -5.06, "rev-vdW-DF2": -4.54, "optB88-vdW": -4.52, "spread": "0.54 eV (11%)"}, "vibrations": "calculated", "desorption": {"log10_prefactor_per_second_at_400_C": 17.6, "log10_rate_constant_per_second": {"r²SCAN+rVV10": [-30.1, -19.5, -12.7], "rev-vdW-DF2": [-25.1, -15.5, -9.5], "optB88-vdW": [-24.9, -15.4, -9.4], "spread": [5.2, 4.1, 3.3]}}}, "fastest_reaction_by_r²SCAN+rVV10_at_400_C": {"equation": "MoO₂Cl₂ → MoO₂Cl* + Cl*", "doubts": ["Some of these results are doubtful; see the notes after them."], "sort": "scission of its Mo–Cl bond", "bader_charge_of_the_gas's_atoms_at_its_end_e": -2.71, "reaction_energy_eV": {"r²SCAN+rVV10": -5.98, "rev-vdW-DF2": -5.35, "optB88-vdW": -5.3, "spread": "0.68 eV (11%)"}, "vibrations": "calculated", "notes_on_the_results": {"doubts": ["No barrier was found on the path to its product, so its rate is an upper limit.", "Its reaction energy is that of a lower form of the product, to which no way was calculated."]}}, "other_reactions": [{"equation": "MoO₂Cl₂ → MoOCl* + O* + Cl*, in which further bonds part too", "doubts": ["Some of these results are doubtful; see the notes after them."], "r²SCAN+rVV10": {"reaction_energy_eV": -6.15}, "notes_on_the_results": {"doubts": ["Another proposed path, which might be lower, came to nothing in DFT.", "One of its bonds parts where no saddle was located, so its saddle is that of another stage.", "Bonds other than its own changed too, and the energies include that."]}}], "notes_on_the_results": {"doubts": ["The bound molecule has a bond far longer than in the gas (Mo–Cl, by 27%), so it's only loosely called whole.", "The single point of the bound molecule has a force of 0.18 eV/Å, where the run that made its structure had 0.02. That run had no spin, and the single point has moments."]}}, "fluorinated HfO₂": {"cell": "1.19 nm², 97 atoms before the gas, 1×1 k-points and 570 eV", "doubts": ["Some of these results are doubtful; see the notes after them."], "whole_molecule": {"held_by": "1 bond between its O and the face's Hf and 1 bond between its Mo and the face's O", "shortest_distances_Å": {"its O to the face's Hf": 2.1, "its Mo to the face's O": 2.04}, "its_most_stretched_bond": "Mo–O, by 7%", "bader_charge_of_the_bound_molecule_e": -0.09, "binding_energy_eV": {"r²SCAN+rVV10": -1.5, "rev-vdW-DF2": -1.14, "optB88-vdW": -1.3, "HSE06-D3(BJ)": -1.76, "ωB97M-V": -1.37, "spread": "0.62 eV (41%)"}, "vibrations": "calculated", "desorption": {"log10_prefactor_per_second_at_400_C": 17.7, "log10_rate_constant_per_second": {"r²SCAN+rVV10": [4.6, 7.5, 9.3], "rev-vdW-DF2": [8.1, 10.3, 11.6], "optB88-vdW": [6.5, 9.0, 10.6], "HSE06-D3(BJ)": [2.0, 5.6, 7.7], "ωB97M-V": [5.9, 8.5, 10.2], "spread": [6.1, 4.7, 3.9]}}}, "fastest_reaction_by_r²SCAN+rVV10_at_400_C": {"equation": "MoO₂Cl₂ → MoO₂Cl* + Cl*, with one of the face's O pulled off it and onto the Mo in the product's settled form", "doubts": ["Some of these results are doubtful; see the notes after them."], "sort": "scission of its Mo–Cl bond", "lengths_at_its_top_Å": {"Mo–Cl, parting": 3.07, "Mo–O, forming": 1.86, "Cl–Hf, forming": 2.8}, "bader_charge_of_the_gas's_atoms_at_its_end_e": -0.7, "reaction_energy_eV": {"r²SCAN+rVV10": -1.95, "rev-vdW-DF2": -1.56, "optB88-vdW": -1.8, "HSE06-D3(BJ)": -2.12, "ωB97M-V": -2.03, "spread": "0.56 eV (29%)"}, "vibrations": "calculated", "log10_prefactor_per_second_at_400_C": 12.9, "notes_on_the_results": {"doubts": ["By r²SCAN+rVV10 at 400 °C its product mostly falls back, so its rate rests on the assumed further step, and would be higher if that is quicker.", "Its reaction energy is that of a lower form of the product, to which no way was calculated."]}}, "other_reactions": [{"equation": "F* + MoO₂Cl₂ → MoO₂FCl₂*, bound by one of its O in the place of that F", "r²SCAN+rVV10": {"reaction_energy_eV": -1.02}, "notes_on_the_results": {"doubts": ["At 400 °C its product mostly falls back.", "A path with a saddle 0.16 eV lower was passed over, for its poorer product or its other stages."]}}, {"equation": "MoO₂Cl₂ → MoO₂Cl* + Cl*", "r²SCAN+rVV10": {"reaction_energy_eV": -1.66}, "notes_on_the_results": {"doubts": ["At 400 °C its product mostly falls back."]}}], "notes_on_the_results": {"doubts": ["The face has rearranged under the bound molecule, in that 2 of its Hf–F and 1 of its Hf–O bonds parted. The binding includes that, and no barrier to it was searched for.", "D3's coefficients for Mo switch near these structures, by a step of about 0.11 eV for each such atom, so HSE06-D3(BJ)'s values are less sure."]}}}, "inhibitor_on_the_clean_surfaces": {"Mo(110)": {"cell": "1.12 nm², 64 atoms before the gas, 3×3 k-points and 510 eV", "whole_molecule": {"held_by": "1 bond between its N and the face's Mo", "shortest_distances_Å": {"its N to the face's Mo": 2.45}, "its_most_stretched_bond": "Si–N, by 5%", "bader_charge_of_the_bound_molecule_e": -0.12, "binding_energy_eV": {"r²SCAN+rVV10": -1.33, "rev-vdW-DF2": -1.1, "optB88-vdW": -1.15, "spread": "0.23 eV (17%)"}, "vibrations": "calculated", "desorption": {"log10_prefactor_per_second_at_400_C": 18.3, "log10_rate_constant_per_second": {"r²SCAN+rVV10": [6.1, 8.9, 10.6], "rev-vdW-DF2": [8.4, 10.6, 12.0], "optB88-vdW": [7.9, 10.3, 11.7], "spread": [2.3, 1.7, 1.4]}}}, "fastest_reaction_by_r²SCAN+rVV10_at_400_C": {"equation": "SiMe₃(NMe₂) → C₅H₁₄NSi* + H*, by C–H scission", "doubts": ["Some of these results are doubtful; see the notes after them."], "sort": "scission of one of its C–H bonds", "lengths_at_its_top_Å": {"C–H, parting": 1.43}, "bader_charge_of_the_gas's_atoms_at_its_end_e": -1.11, "reaction_energy_eV": {"r²SCAN+rVV10": -2.35, "rev-vdW-DF2": -2.03, "optB88-vdW": -1.97, "spread": "0.38 eV (16%)"}, "vibrations": "calculated", "log10_prefactor_per_second_at_400_C": 12.0, "notes_on_the_results": {"doubts": ["By r²SCAN+rVV10 at 400 °C its H could return within a second, so its rate holds only if that H is carried off.", "Its reaction energy is that of a lower form of the product, to which no way was calculated."]}}, "other_reactions": [{"equation": "SiMe₃(NMe₂) → SiC₄H₁₂N* + CH₃*", "doubts": ["Some of these results are doubtful; see the notes after them."], "r²SCAN+rVV10": {"reaction_energy_eV": -2.36}, "notes_on_the_results": {"doubts": ["At 400 °C its product mostly falls back.", "Its reaction energy is that of a lower form of the product, to which no way was calculated."]}}, {"equation": "SiMe₃(NMe₂) → SiMe₃* + NMe₂*", "doubts": ["Some of these results are doubtful; see the notes after them."], "r²SCAN+rVV10": {"reaction_energy_eV": -2.42}, "notes_on_the_results": {"doubts": ["No path was found.", "On its path the molecule comes near its periodic image, so the values include that contact."]}}]}, "fluorinated HfO₂": {"cell": "1.19 nm², 97 atoms before the gas, 1×1 k-points and 570 eV", "whole_molecule": {"held_by": "1 bond between its N and the face's Hf", "shortest_distances_Å": {"its N to the face's Hf": 2.53}, "its_most_stretched_bond": "Si–N, by 5%", "bader_charge_of_the_bound_molecule_e": 0.07, "binding_energy_eV": {"r²SCAN+rVV10": -1.56, "rev-vdW-DF2": -1.28, "optB88-vdW": -1.57, "HSE06-D3(BJ)": -1.66, "ωB97M-V": -1.67, "spread": "0.39 eV (25%)"}, "vibrations": "calculated", "desorption": {"log10_prefactor_per_second_at_400_C": 19.1, "log10_rate_constant_per_second": {"r²SCAN+rVV10": [5.7, 8.8, 10.6], "rev-vdW-DF2": [8.4, 10.8, 12.3], "optB88-vdW": [5.6, 8.7, 10.6], "HSE06-D3(BJ)": [4.7, 8.0, 10.0], "ωB97M-V": [4.7, 7.9, 10.0], "spread": [3.7, 2.9, 2.3]}}}, "fastest_reaction_by_r²SCAN+rVV10_at_400_C": {"equation": "F* + SiMe₃(NMe₂) → NMe₂* + SiMe₃F", "sort": "a swap of its NMe₂ for the face's F", "lengths_at_its_top_Å": {"Si–N, parting": 2.5, "Si–F, forming": 1.77, "N–Hf, forming": 2.17}, "desorption_barrier_of_the_by_product_eV": {"r²SCAN+rVV10": 0.46, "rev-vdW-DF2": 0.31, "optB88-vdW": 0.53, "HSE06-D3(BJ)": 0.48, "ωB97M-V": 0.52, "spread": "0.22 eV (48%)"}, "vibrations": "calculated", "log10_prefactor_per_second_at_400_C": 12.9}, "other_reactions": [{"equation": "SiMe₃(NMe₂) → SiMe₃* + NMe₂*", "r²SCAN+rVV10": {"reaction_energy_eV": -1.24}, "notes_on_the_results": {"doubts": ["At 400 °C its product mostly falls back.", "A path with a saddle 0.16 eV lower was passed over, for its poorer product or its other stages."]}}]}}, "inhibitor_layers": {"Mo(110)": {"form": "a layer of SiC₅H₁₄N from SiMe₃(NMe₂), held by C–Mo and N–Mo bonds (SiMe₃(NMe₂) → SiC₅H₁₄N* + ½ H₂)", "molecules_in_the_cell": 3, "molecules_per_nm2": 2.0, "height_Å": 5.5, "bonds_to_the_face": {"C–Mo": {"for_each_molecule": 2.3, "mean_Å": 2.36}, "N–Mo": {"for_each_molecule": 1.0, "mean_Å": 2.44}}, "share_of_the_face_hidden_from_above": 0.82, "widest_opening_from_above_Å": 1.9, "widest_opening_with_one_missing_Å": 7.2, "energy_of_adding_the_first_eV": {"r²SCAN+rVV10": -1.64, "rev-vdW-DF2": -1.46, "optB88-vdW": -1.42, "spread": "0.22 eV (13%)"}, "loss_by_heat": {"equation": "C₅H₁₄NSi* → CH₂* + C₄H₁₂NSi*", "doubts": ["Only the scission of one of each molecule's Si–C bonds was searched. Its other bonds may part far sooner.", "Some of these results are doubtful; see the notes after them."], "reaction_energy_eV": {"r²SCAN+rVV10": -0.34, "rev-vdW-DF2": -0.27, "optB88-vdW": -0.13, "spread": "0.21 eV (62%)"}, "vibrations": "calculated and estimated", "log10_rate_of_crossing_its_top_per_molecule_per_second": {"r²SCAN+rVV10": [10.1, 10.6, 11.0], "rev-vdW-DF2": [10.3, 10.8, 11.1], "optB88-vdW": [9.4, 10.1, 10.5], "spread": [0.9, 0.7, 0.6]}, "notes_on_the_results": {"doubts": ["By r²SCAN+rVV10 at 400 °C its product mostly falls back, so its rate of crossing is an upper limit on its decomposing by this path.", "In C₅H₁₄NSi* → CH₂* + C₄H₁₂NSi* nothing was followed to the gas. Its products lie where the path ended, which may be far above their lowest places. So the molecule may decompose nearly as fast as it crosses that top."]}}, "loss_by_H₂": {"equation": "C₅H₁₄NSi* + H₂ → SiMe₃(NMe₂) + H*", "doubts": ["Some of these results are doubtful; see the notes after them."], "reaction_energy_with_the_by_product_in_the_gas_eV": {"r²SCAN+rVV10": 0.46, "rev-vdW-DF2": 0.46, "optB88-vdW": 0.58, "spread": "0.12 eV (26%)"}, "vibrations": "calculated", "notes_on_the_results": {"doubts": ["Its path passes through a minimum at -1.47 eV in r²SCAN+rVV10, and its rate includes the wait there, with another state's vibrations standing in for that minimum's.", "This is of H₂'s binding. The bound molecule has a bond far longer than in the gas (H–H, by 25%), so it's only loosely called whole.", "The layer is crowded, in that its weakest molecule gains 0.4 eV less than a lone one in r²SCAN+rVV10. Any one molecule's loss can relieve that, so a fast loss may only thin the layer."]}}}, "fluorinated HfO₂": {"form": "a layer of C₂H₆N from SiMe₃(NMe₂), held by N–Hf bonds, in place of some of the face's F (SiMe₃(NMe₂) + F* → C₂H₆N* + SiC₃H₉F)", "doubts": ["Some of these results are doubtful; see the notes after them."], "molecules_in_the_cell": 3, "molecules_per_nm2": 2.5, "height_Å": 1.8, "bonds_to_the_face": {"N–Hf": {"for_each_molecule": 2.0, "mean_Å": 2.29}}, "share_of_the_face_hidden_from_above": 0.51, "widest_opening_from_above_Å": 5.1, "widest_opening_with_one_missing_Å": 7.0, "energy_of_adding_the_first_eV": {"r²SCAN+rVV10": -0.38, "rev-vdW-DF2": -0.3, "optB88-vdW": -0.39, "HSE06-D3(BJ)": -0.45, "ωB97M-V": -0.39, "spread": "0.15 eV (39%)"}, "notes_on_the_results": {"doubts": ["By r²SCAN+rVV10 this form wouldn't be taken up in 100 s at 100 Pa and then stay for a second, between 100 and 300 °C, so the layer may not form.", "The layer that we call full hides 51% of the face, not counting the face's own groups, and has an opening 5.1 Å wide. Molecules in another form might fill that."]}}}, "precursor_on_a_full_layer": {"fluorinated HfO₂": {"note": "These take the layer as given, though r²SCAN+rVV10 doesn't show it to stay at 250 or 400 or 550 °C.", "cell": "1.19 nm², with 121 atoms in the slab and its layer, 1×1 k-points and a cutoff of 570 eV", "doubts": ["Some of these results are doubtful; see the notes after them."], "not_searched": ["The clean face's reaction F* + MoO₂Cl₂ → MoO₂FCl₂*, bound by one of its O in the place of that F wasn't searched here."], "whole_molecule": {"held_by": "bonding of its O to the face's Hf and bonding of its Mo to the face's F", "shortest_distances_Å": {"its Mo to the face's F": 2.07, "its O to the face's Hf": 2.17}, "height_of_its_Mo_above_the_undisturbed_layer's_highest_heavy_atom_Å": 0.5, "bader_charge_of_the_bound_molecule_e": -0.07, "binding_energy_eV": {"r²SCAN+rVV10": -1.37, "rev-vdW-DF2": -1.0, "optB88-vdW": -1.22, "HSE06-D3(BJ)": -1.38, "ωB97M-V": -1.29, "spread": "0.38 eV (28%)"}, "vibrations": "estimated", "desorption": {"log10_prefactor_per_second_at_400_C": 18.0, "log10_rate_constant_per_second": {"r²SCAN+rVV10": [5.6, 8.4, 10.1], "rev-vdW-DF2": [9.1, 11.1, 12.4], "optB88-vdW": [7.1, 9.5, 11.1], "HSE06-D3(BJ)": [5.5, 8.3, 10.0], "ωB97M-V": [6.4, 9.0, 10.6], "spread": [3.6, 2.8, 2.4]}}}, "other_reactions": [{"equation": "MoO₂Cl₂ → MoO₂Cl* + Cl*", "doubts": ["Some of these results are doubtful; see the notes after them."], "notes_on_the_results": {"doubts": ["At 400 °C its product mostly falls back.", "Its saddle wasn't followed down to the reactants and the products.", "Its product is a lower form that another search met, perhaps at another place, and no path to that form was searched.", "Other bonds changed too, or an inhibitor was pushed up, and the energies include that."]}}], "notes_on_the_results": {"doubts": ["Other bonds changed too, or an inhibitor was pushed up, and the energies include that.", "D3's coefficients for Mo switch near these structures, by a step of about 0.13 eV for each such atom, so HSE06-D3(BJ)'s values are less sure."]}}}, "precursor_on_a_layer_with_one_molecule_missing": {"Mo(110)": {"note": "These take the layer as given, though r²SCAN+rVV10 doesn't show it to stay at 250 or 400 or 550 °C.", "cell": "1.54 nm², with 130 atoms in the slab and its layer, 2×2 k-points and a cutoff of 540 eV", "not_searched": ["No further reaction was searched, since in the learned potential the precursor reacts freely with the face itself."], "whole_molecule": {"held_by": "bonding of its Mo to the face's Mo, bonding of its O to the face's Mo and bonding of its Cl to the face's Mo", "shortest_distances_Å": {"its Mo to the face's Mo": 2.47}, "height_of_its_Mo_above_the_undisturbed_layer's_highest_heavy_atom_Å": -2.9, "bader_charge_of_the_bound_molecule_e": -2.63, "binding_energy_eV": {"r²SCAN+rVV10": -5.57, "rev-vdW-DF2": -5.04, "optB88-vdW": -5.07, "spread": "0.53 eV (10%)"}, "vibrations": "estimated", "desorption": {"log10_prefactor_per_second_at_400_C": 18.2, "log10_rate_constant_per_second": {"r²SCAN+rVV10": [-34.4, -22.7, -15.3], "rev-vdW-DF2": [-29.3, -18.7, -12.0], "optB88-vdW": [-29.6, -18.9, -12.2], "spread": [5.1, 4.0, 3.3]}}}, "fastest_reaction_by_r²SCAN+rVV10_at_400_C": {"equation": "MoO₂Cl₂ → MoO₂Cl* + Cl*", "doubts": ["Some of these results are doubtful; see the notes after them."], "sort": "scission of its Mo–Cl bond", "reaction_energy_eV": {"r²SCAN+rVV10": -5.44, "rev-vdW-DF2": -4.91, "optB88-vdW": -4.96, "spread": "0.53 eV (10%)"}, "vibrations": "from the clean face and estimated", "notes_on_the_results": {"doubts": ["No barrier was found on the path to its product. By r²SCAN+rVV10 at 400 °C its product mostly falls back, so its rate rests on the assumed further step, and would be higher if that is quicker, as when its parts move apart on the metal or one of them desorbs.", "That nothing hinders its way from the gas is the learned potential's finding alone."]}}}, "fluorinated HfO₂": {"note": "These take the layer as given, though r²SCAN+rVV10 doesn't show it to stay at 250 or 400 or 550 °C.", "cell": "1.19 nm², with 113 atoms in the slab and its layer, 1×1 k-points and a cutoff of 570 eV", "doubts": ["Some of these results are doubtful; see the notes after them."], "not_searched": ["The clean face's reaction F* + MoO₂Cl₂ → MoO₂FCl₂*, bound by one of its O in the place of that F wasn't searched here."], "whole_molecule": {"held_by": "bonding of its O to the face's Hf and bonding of its Mo to the face's F", "shortest_distances_Å": {"its Mo to the face's F": 2.17, "its O to the face's Hf": 2.19}, "height_of_its_Mo_above_the_undisturbed_layer's_highest_heavy_atom_Å": 0.4, "bader_charge_of_the_bound_molecule_e": -0.01, "binding_energy_eV": {"r²SCAN+rVV10": -1.43, "rev-vdW-DF2": -1.07, "optB88-vdW": -1.29, "HSE06-D3(BJ)": -1.49, "ωB97M-V": -1.35, "spread": "0.42 eV (29%)"}, "vibrations": "estimated", "desorption": {"log10_prefactor_per_second_at_400_C": 18.1, "log10_rate_constant_per_second": {"r²SCAN+rVV10": [5.1, 8.0, 9.9], "rev-vdW-DF2": [8.5, 10.7, 12.0], "optB88-vdW": [6.5, 9.1, 10.7], "HSE06-D3(BJ)": [4.5, 7.5, 9.4], "ωB97M-V": [5.9, 8.6, 10.3], "spread": [4.0, 3.2, 2.6]}}}, "fastest_reaction_by_r²SCAN+rVV10_at_400_C": {"equation": "MoO₂Cl₂ → MoO₂Cl* + Cl*", "doubts": ["Some of these results are doubtful; see the notes after them."], "sort": "a reaction in which its Mo–Cl bond parts", "lengths_at_its_top_Å": {"Mo–Cl, parting": 3.1}, "reaction_energy_eV": {"r²SCAN+rVV10": -1.36, "rev-vdW-DF2": -0.97, "optB88-vdW": -1.19, "HSE06-D3(BJ)": -1.64, "ωB97M-V": -1.39, "spread": "0.67 eV (49%)"}, "vibrations": "calculated and estimated", "log10_prefactor_per_second_at_400_C": 13.4, "notes_on_the_results": {"doubts": ["By r²SCAN+rVV10 at 400 °C its product mostly falls back, so its rate rests on the assumed further step, and would be higher if that is quicker."]}}, "other_reactions": [{"equation": "MoO₂Cl₂ → MoO₂Cl* + Cl*", "r²SCAN+rVV10": {"reaction_energy_eV": -1.16}, "notes_on_the_results": {"doubts": ["At 400 °C its product mostly falls back."]}}, {"equation": "[C₂H₆N]* + MoO₂Cl₂ → Cl* + [C₂H₆N]MoO₂Cl, where the inhibitor's group is in square brackets", "doubts": ["Some of these results are doubtful; see the notes after them."], "r²SCAN+rVV10": {"reaction_energy_with_the_by_product_in_the_gas_eV": -0.84}, "notes_on_the_results": {"doubts": ["Other bonds changed too, or an inhibitor was pushed up, and the energies include that."]}}], "notes_on_the_results": {"doubts": ["D3's coefficients for Mo switch near these structures, by a step of about 0.11 eV for each such atom, so HSE06-D3(BJ)'s values are less sure."]}}}, "comparison": {"about": "These are calculated steps on ideal slabs, and no forecast of whether or where a film grows, even where the methods agree. A rule that we built on such steps called 22 of 50 published cases of selective deposition rightly (44%), where always saying “no selectivity” gets 25. What follows comes from the same states as the rates above. The precursor's uptake is how often an empty site gains it for at least a second. Where the bound molecule stays that long, every collision is assumed to count, less any that a calculated saddle before that state turns back. Otherwise it's the collisions times the chance of its likeliest reaction that leaves its central atom there. It has a range where a product can fall back or carry that atom off, or where the whole molecule, if it ignored its neighbours, would fill most sites but leaves within a second, as the further step that uses that state up takes a second or no time. Where r²SCAN+rVV10 has a by-product leave within that second, its calculated exit is the further step, and gives no range. By our own criterion the inhibitor stays where a lone molecule takes the layer's form within 100 s at 100 Pa, and then can't return to the gas within a second. A form that loses an H to a metal, or an acidic one to a bare metallic nitride's N or a metal's adsorbed O (whose hop to the metal is assumed), stays instead unless it's over 0.2 eV uphill in free energy, with that H adsorbed or gone as H₂ at 0.1 Pa, and always where we lack the H's energy. The layer is then taken to be complete, unless heat removes one of its molecules, or takes one over the top of a scission on a metal (other than a β hydrogen's), within a second, which may only thin it, and the precursor then has no rate. Nor has it where a form that wouldn't last crosses such a top, or loses one of two fragments other than H, sooner than it returns to the gas. Otherwise, where no form stays the surface is taken to be clean, though a few molecules may still break there, and where only another form does, whose layer wasn't calculated, the precursor has no rate. A layer is full by our own cut-off on what a further molecule gains, and a missing molecule's site is as it was before the inhibitor came. Further bonds, cross-links and reactions of a molecule's leftover ligands are left out, and only a few sorts of loss were searched. A form that has given off a by-product is assumed not to return, though on a hydroxylated oxide it might, by taking a neighbouring OH's proton.", "the_inhibitor's_fate": {"Mo(110)": {"note": "These leave out a possible way of decomposing, which wasn't searched.", "r²SCAN+rVV10": ["thins or decomposes", "thins or decomposes", "thins or decomposes"], "rev-vdW-DF2": ["thins or decomposes", "thins or decomposes", "thins or decomposes"], "optB88-vdW": ["thins or decomposes", "thins or decomposes", "thins or decomposes"]}, "fluorinated HfO₂": {"note": "These leave out its decomposition, which has no calculated rate.", "r²SCAN+rVV10": ["reacts too slowly to stay", "reacts too slowly to stay", "reacts too slowly to stay"], "rev-vdW-DF2": ["reacts too slowly to stay", "reacts too slowly to stay", "reacts too slowly to stay"], "optB88-vdW": ["reacts too slowly to stay", "reacts too slowly to stay", "stays"], "HSE06-D3(BJ)": ["reacts too slowly to stay", "reacts too slowly to stay", "reacts too slowly to stay"], "ωB97M-V": ["reacts too slowly to stay", "reacts too slowly to stay", "stays"]}}, "log10_of_the_precursor's_uptake_on_Mo(110)_over_that_on_fluorinated HfO₂": {"without the inhibitor": {"r²SCAN+rVV10": [0.2, "0.0 to 3.5", "0.3 to 6.0"], "rev-vdW-DF2": ["0.9 to 3.4", "1.8 to 6.5", "2.3 to 8.4"], "optB88-vdW": ["0.0 to 1.1", "0.4 to 4.6", "1.0 to 6.9"], "spread": [3.2, 3.0, 2.4]}}, "at_400_C": {"without the inhibitor": "By r²SCAN+rVV10, on Mo(110) the precursor binds by 5.1 eV and stays, and is assumed to be taken up at every collision, which is an upper limit, as any barrier on its way in is left out. On Mo(110) its bound state already has a bond far longer than in the gas, and so is partly reacted. On fluorinated HfO₂ the precursor is taken up by reacting (MoO₂Cl₂ → MoO₂Cl* + Cl*, with one of the face's O pulled off it and onto the Mo in the product's settled form), at about 10^1 s⁻¹, or at about 10^4 s⁻¹ if that product, which can fall back, is used up at once. Its calculated uptake is left undecided between the two by r²SCAN+rVV10 and optB88-vdW, but at least tenfold faster on Mo(110) by rev-vdW-DF2. It's over 1 s⁻¹ on both by r²SCAN+rVV10."}}, "run_times": {"about": "Measured hours of all the calculations that this pair draws on, most of which other records share. A card is a GPU.", "programs": ["dft", "dft", "PET-MAD-S 1.6.0", "simple-dftd3 1.7"], "r²SCAN+rVV10": {"core_hours": 1568.95}, "rev-vdW-DF2": {"core_hours": 141.75}, "optB88-vdW": {"core_hours": 129.58}, "HSE06-D3(BJ)": {"core_hours": 127.0}, "ωB97M-V": {"core_hours": 619.64}, "searches, and other runs": {"core_hours": 489.49, "card_hours": 0.28}}}